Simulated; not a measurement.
{"material": "amorphous Bi₃₆Si₂₆Te₃₈ oxide", "family": "optical oxide films and glasses", "design": {"base": "Te", "second": "Si", "second_percent": 26, "third": "Bi", "third_percent": 36, "fourth": null, "fourth_percent": 0}, "nominal_atomic_percent": {"Bi": 12.77, "O": 64.54, "Si": 9.22, "Te": 13.48}, "method": "One cell of this glass, which learned potentials quenched from the melt and DFT then relaxed. One cell's values scatter about the glass's. Springs kept the hot anions from pairing. So fast a quench leaves more disorder than a real glass has, and the composition may really crystallise or unmix. VASP then calculated the cells in r²SCAN+rVV10 at one k-point, without spin. A cell counts as relaxed if no force is over 0.15 eV/Å. A learned potential proposes how the ions follow a strain or a field, and directions in which it slides are pinned. That can leave one cell's modulus a fifth too high. The moduli are Voigt's averages, an upper bound. Neighbours are counted within 1.32 times the cation's usual distance to its three nearest anions, and their means are over the cations. The mean bond length averages each kind of bond's median. The formation energy is from the elements' crystals and molecules, whose runs had their own cutoff and k-meshes, with no correction. The electrons' responses are plain r²SCAN's. ε∞ and the Born charges are from our DFT code, by perturbation theory on a 3×3×3 mesh, and the ions' part of κ from its r²SCAN+rVV10 forces at one k-point. For the charges and the ions' part, our DFT code first relaxed each cell's atoms and volume again, in r²SCAN+rVV10. ε∞, the other values and any relaxed structure shown are of the cells as VASP had relaxed them. The spectrum is VASP's, of independent electrons on a 2×2×2 mesh, with the empty bands raised by HSE06's shift. Tauc's line is fitted where α is 30,000 to 200,000 per cm, and no gap is given where it ends well below the cells' lowest transitions. The index is at 633 nm, from our DFT code's ε∞, with that spectrum's dispersion.", "check_against_measurements": {"summary": "Against measurements on dense films and bulk glasses of oxides and oxynitrides, this method's mean error, and its root-mean-square error in a change, were: density 1% low and 5% (45 cases); Young's modulus 18% low and 21% (29 cases); index 1% high and 3% (34 cases); dielectric constant κ 3% low and 37% (76 cases); Tauc gap 13% low and 23% (31 cases, and 1 with no value). Over amorphous materials of all sorts, they were 1% high and 2% for 50 bond lengths, and 1% high and 13% for 53 coordination numbers. No formation energy or thermal conductivity was compared. Those cases had ε∞, the Born charges and the forces from VASP, so the index and κ with our DFT code's haven't been compared with measurements.", "properties": {"density": {"bar": "met", "least_change_taken_as_resolved": "12%"}, "Young's modulus": {"bar": "missed, with an error in a change of 21% (23% among films), against a bar of 11% and 64% for predicting no change", "least_change_taken_as_resolved": "26%"}, "refractive index": {"bar": "missed, with an error in a change of 4.1% among films, against a bar of 3.5% and 19% for predicting no change", "least_change_taken_as_resolved": "7%"}, "dielectric constant κ": {"bar": "missed, with an error in a change of 37% (45% among films), against a bar of 15% and 90% for predicting no change", "least_change_taken_as_resolved": "57%"}, "Tauc gap": {"bar": "missed, with an error in a change of 23%, against a bar of 9% and 39% for predicting no change", "least_change_taken_as_resolved": "26%"}, "mean bond length": {"bar": "missed, with an error in a change of 2.7% among films, against a bar of 2% and 22% for predicting no change", "least_change_taken_as_resolved": "4%"}, "mean coordination number": {"bar": "missed, with an error in a change of 13% (15% among films), against a bar of 10% and 69% for predicting no change", "least_change_taken_as_resolved": "17%"}}}, "atoms_in_the_cell": {"Bi": 14, "O": 67, "Si": 9, "Te": 14}, "density_g_per_cm3": 6.124, "youngs_modulus_gpa": 54.418, "mean_coordination": 4.486, "mean_bond_length_angstrom": 2.032, "formation_energy_ev_per_atom": -1.675, "static_dielectric_constant": 17.359, "refractive_index": 2.096, "tauc_gap_ev": 3.938, "bulk_modulus_gpa": 36.249, "shear_modulus_gpa": 21.771, "electronic_dielectric_constant": 4.177, "hse06_gap_between_levels_at_gamma_ev": 4.213, "failures": [], "structure_from_the_learned_potential": {"cubic_cell_side_angstrom": 11.752, "positions_angstrom": {"Bi": [[9.254, 5.947, 10.455], [9.375, 11.492, 6.945], [2.239, 4.58, 5.803], [9.351, 3.194, 0.952], [8.235, 2.915, 8.313], [6.66, 0.83, 1.618], [3.004, 11.163, 6.225], [7.949, 10.303, 3.862], [2.836, 7.565, 8.348], [0.09, 3.264, 9.426], [1.347, 3.587, 2.383], [0.011, 9.621, 9.678], [10.441, 3.985, 4.997], [6.934, 2.151, 4.754]], "O": [[7.61, 10.381, 6.286], [2.294, 3.494, 9.6], [4.937, 7.945, 4.376], [7.527, 5.35, 9.256], [3.05, 7.027, 0.488], [7.493, 2.492, 2.578], [9.654, 3.87, 10.621], [4.408, 8.684, 9.49], [5.275, 6.053, 1.492], [5.66, 10.884, 8.567], [3.877, 0.929, 8.849], [4.731, 10.374, 2.894], [10.672, 2.308, 3.502], [5.27, 9.178, 0.308], [1.945, 1.291, 1.288], [0.599, 4.618, 4.28], [10.612, 6.357, 6.253], [11.749, 11.635, 3.348], [0.466, 3.371, 6.693], [2.767, 10.33, 8.283], [3.664, 5.803, 9.186], [1.531, 8.382, 10.552], [8.216, 1.545, 6.636], [2.11, 1.296, 6.452], [1.201, 5.918, 7.348], [8.384, 11.048, 1.859], [11.318, 1.149, 5.712], [3.768, 4.614, 11.506], [9.63, 5.393, 3.644], [9.659, 11.114, 11.167], [6.244, 3.854, 7.411], [4.248, 7.174, 6.773], [4.805, 1.896, 5.105], [1.201, 11.422, 10.775], [7.077, 8.662, 9.921], [2.884, 0.327, 3.759], [10.387, 8.619, 10.921], [10.91, 9.839, 1.607], [2.848, 5.024, 2.189], [0.384, 7.244, 0.956], [6.68, 1.794, 9.265], [1.455, 5.737, 10.707], [8.023, 5.58, 6.348], [9.196, 1.096, 9.232], [0.858, 10.508, 6.185], [8.044, 4.873, 0.68], [6.726, 8.421, 2.561], [11.182, 4.823, 1.504], [1.757, 10.35, 1.892], [8.325, 10.458, 8.705], [4.982, 1.257, 11.343], [9.405, 0.069, 4.557], [2.639, 2.963, 4.046], [8.077, 1.621, 11.732], [10.651, 5.561, 8.761], [11.64, 8.019, 8.111], [8.559, 7.895, 7.619], [9.413, 7.155, 1.683], [0.089, 1.377, 8.299], [0.446, 9.008, 3.719], [2.726, 8.917, 5.465], [4.41, 1.655, 2.429], [2.676, 6.422, 4.755], [7.374, 7.268, 0.211], [6.694, 0.224, 3.916], [0.034, 2.321, 11.409], [10.281, 9.036, 5.67]], "Si": [[3.732, 1.786, 3.926], [3.778, 5.635, 1.044], [10.78, 0.848, 4.206], [1.526, 7.141, 11.613], [11.47, 6.457, 7.722], [0.342, 10.21, 2.659], [0.623, 1.744, 6.817], [2.795, 4.893, 10.208], [3.664, 7.564, 5.302]], "Te": [[0.365, 0.613, 0.369], [7.449, 6.31, 1.847], [11.004, 6.418, 2.494], [9.328, 9.533, 0.54], [5.673, 7.778, 10.874], [4.044, 10.767, 9.619], [3.344, 11.638, 1.872], [9.032, 7.429, 5.865], [0.561, 8.738, 5.622], [4.844, 8.525, 2.451], [7.995, 0.209, 10.373], [4.839, 2.262, 9.807], [6.589, 5.68, 7.618], [6.913, 9.394, 7.959]]}}, "structure_relaxed_by_dft": {"cubic_cell_side_angstrom": 11.785, "positions_angstrom": {"Bi": [[9.286, 5.987, 10.487], [9.411, 11.524, 6.942], [2.241, 4.608, 5.798], [9.389, 3.174, 0.958], [8.288, 2.919, 8.332], [6.673, 0.774, 1.59], [2.946, 11.208, 6.251], [8.043, 10.271, 3.82], [2.859, 7.566, 8.351], [0.065, 3.283, 9.499], [1.352, 3.626, 2.389], [0.059, 9.664, 9.707], [10.468, 4.033, 5.008], [6.948, 2.013, 4.749]], "O": [[7.655, 10.371, 6.293], [2.263, 3.489, 9.688], [4.903, 8.038, 4.412], [7.596, 5.353, 9.25], [3.112, 7.045, 0.477], [7.539, 2.419, 2.583], [9.671, 3.898, 10.669], [4.448, 8.731, 9.5], [5.334, 6.005, 1.498], [5.708, 10.914, 8.573], [3.968, 0.954, 8.886], [4.534, 10.391, 2.918], [10.712, 2.355, 3.485], [5.308, 9.225, 0.307], [1.917, 1.338, 1.233], [0.609, 4.65, 4.28], [10.642, 6.368, 6.301], [11.693, 11.665, 3.369], [0.429, 3.434, 6.701], [2.797, 10.408, 8.322], [3.654, 5.795, 9.226], [1.578, 8.404, 10.58], [8.206, 1.516, 6.682], [2.077, 1.344, 6.48], [1.227, 5.964, 7.371], [8.421, 11.056, 1.813], [11.324, 1.193, 5.72], [3.78, 4.612, 11.551], [9.676, 5.485, 3.662], [9.717, 11.108, 11.192], [6.321, 3.861, 7.433], [4.253, 7.039, 6.769], [4.793, 1.75, 5.118], [1.144, 11.497, 10.785], [7.102, 8.679, 9.935], [2.787, 0.358, 3.712], [10.483, 8.644, 10.99], [10.841, 9.762, 1.744], [2.865, 5.07, 2.199], [0.446, 7.282, 0.992], [6.74, 1.826, 9.342], [1.465, 5.755, 10.78], [8.082, 5.578, 6.363], [9.251, 1.08, 9.257], [0.824, 10.515, 6.229], [7.995, 4.839, 0.684], [6.721, 8.615, 2.642], [11.244, 4.855, 1.55], [1.626, 10.49, 1.785], [8.372, 10.48, 8.715], [5.036, 1.334, 11.393], [9.36, 0.179, 4.564], [2.703, 3.008, 4.046], [8.162, 1.576, 11.775], [10.726, 5.603, 8.828], [11.688, 8.065, 8.107], [8.593, 7.91, 7.614], [9.461, 7.102, 1.58], [0.034, 1.431, 8.308], [0.621, 9.103, 3.762], [2.726, 8.879, 5.682], [4.416, 1.611, 2.431], [2.675, 6.445, 4.715], [7.376, 7.294, 0.22], [6.683, 0.097, 3.866], [11.702, 2.299, 11.479], [10.32, 9.032, 5.622]], "Si": [[3.72, 1.761, 3.928], [3.818, 5.642, 1.049], [10.77, 0.901, 4.213], [1.571, 7.173, 11.66], [11.523, 6.49, 7.753], [0.299, 10.249, 2.682], [0.585, 1.802, 6.834], [2.792, 4.897, 10.264], [3.66, 7.555, 5.339]], "Te": [[0.337, 0.602, 0.393], [7.454, 6.283, 1.798], [11.04, 6.474, 2.484], [9.358, 9.53, 0.525], [5.673, 7.844, 10.886], [4.104, 10.822, 9.626], [3.298, 11.701, 1.847], [9.073, 7.429, 5.869], [0.557, 8.747, 5.642], [4.855, 8.577, 2.494], [8.077, 0.193, 10.401], [4.904, 2.299, 9.842], [6.652, 5.685, 7.629], [6.969, 9.422, 7.966]]}}, "run_times": ["r²SCAN response to a field in our DFT code, 8 runs (96 to 104 atoms): 31 to 47 s each on one H100.", "r²SCAN+rVV10 relaxation in our DFT code, 4 runs (96 to 104 atoms): 75 to 171 s each on 8 vCPUs (AMD EPYC, Intel Xeon).", "r²SCAN+rVV10 force constants in our DFT code, along moves proposed by the learned potential PET-MAD-S 1.6, 4 runs (96 to 104 atoms): 200 to 498 s each on 8 vCPUs (AMD EPYC, Intel Xeon)."]}